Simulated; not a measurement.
{"formula": "CdInPS", "space_group": "R3m", "property": "second-order optical susceptibility", "method": {"name": "r²SCAN perturbation theory to third order, for the electrons at low frequency with the ions held, on the structure from r²SCAN+rVV10", "program": "The DFT code, with our own scripts for the figures over directions", "known_error": "In our tests on CdTe, ZnGeP₂, GaAs and ZnO, whose gaps in r²SCAN are under 1.5 eV, the largest entries were 1.2, 1.2, 1.35 and 3.2 times those measured with infrared light (ZnO's by Zu et al., arXiv:2304.14532), and a smaller entry was far rougher."}, "notes": ["The response has local fields but no excitons, and keeps r²SCAN's own gap, which is about 1.2 eV on its k-mesh, though a mesh can miss the band edges.", "d is half of χ⁽²⁾, in Voigt's notation with x along a and z along c. Symmetry, and Kleinman's at low frequency, gives the entries that aren't listed, and all change sign in the inverted crystal.", "A powder's d is Kurtz and Perry's root mean square over orientations, which ignores phase matching. The largest d is a size, without its sign.", "The remaining notes are on the crystal's structure and ground state.", "The gap in r²SCAN+rVV10 is typically 20 to 30% too narrow, by our tests."], "values": {"powder_d_pm_per_V": 30.2, "largest_d_with_pump_and_harmonic_polarised_alike_pm_per_V": 41.7, "light_polarised_for_that_d": "along c", "d_pm_per_V": {"d33": 41.7, "d22": -30.9, "d31": -18.5}, "refractive_indices_for_light_polarised": {"across c": 2.745, "along c": 2.667}, "miller_ratio_pm_per_V": 0.115}, "structure": {"cell": {"a": 4.148, "c": 20.371}, "sites": [["Cd", "3a", 0, 0, 0], ["In", "3a", 0, 0, 0.4966], ["P", "3a", 0, 0, 0.1242], ["S", "3a", 0, 0, 0.6208]], "relaxed_in": "r²SCAN+rVV10", "starting_structure": "a calculated one, made by putting other elements into a structure from the Materials Project or the Crystallography Open Database and relaxing it with the learned potential PET-OMat"}, "ground_state": {"method": "r²SCAN+rVV10", "program": "dft", "energy_above_hull_meV_per_atom": 12, "magnetic_order": "none"}, "notes_on_the_results": {"notes": ["Miller's ratio is the powder's d over the cube of the mean linear susceptibility. The run bounds its own numerical error at 0.01 pm/V in an entry of d."]}, "run_times": {"this_property": ["r²SCAN DFPT Raman tensors and χ⁽²⁾ with their ground state (4 atoms, 6×6×6 k-mesh, 13×13×13 k-mesh for the density and further k-points of its own for the field's response): 3.5 min on 16 vCPUs (AMD EPYC)."]}}